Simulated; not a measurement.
{"formula": "CdGaPS", "space_group": "R3m", "property": "surface energy and band edges", "of": {"face": "(0 1 -1 5)", "terminations": ["Cd, with S at 0.14 Å beneath it as cut", "P, with Ga at 0.41 Å beneath it as cut"]}, "method": {"name": "r²SCAN on a slab", "program": "dft"}, "notes": ["The cut breaks 2.9 Cd–S (2.54 Å), 2.9 Ga–P (2.39 Å) and 2.9 Ga–S (2.33 Å) bonds per nm², for the two new faces together.", "The slab's two sides differ, so its energy and stress are their means, and any pair of numbers is in the order of the terminations.", "The slab is bare and stoichiometric. A learned potential (PET-OMat) chose its cut.", "The remaining notes are on the crystal's structure and ground state.", "The gap in r²SCAN is typically 20 to 30% too narrow, by our tests."], "caution": "Some of these results are doubtful; see the notes after them.", "structure": {"cell": {"a": 3.949, "c": 19.997}, "sites": [["Cd", "3a", 0, 0, 0], ["Ga", "3a", 0, 0, 0.4949], ["P", "3a", 0, 0, 0.1261], ["S", "3a", 0, 0, 0.6112]], "relaxed_in": "r²SCAN", "starting_structure": "a calculated one, made by putting other elements into a structure from the Materials Project or the Crystallography Open Database and relaxing it with the learned potential PET-OMat", "slab": {"atoms": 32, "thickness_A": 20.8, "surface_cell": {"a": 3.95, "b": 8.99, "gamma": 77.3}}}, "values": {"mean_surface_energy_J_per_m2": null, "ionisation_energy_eV": null, "electron_affinity_eV": null}, "ground_state": {"method": "r²SCAN", "program": "dft", "energy_above_hull_meV_per_atom": 39, "magnetic_order": "none"}, "notes_on_the_results": {"notes": ["As cut, the slab has an electric field inside, from a polar cut or from charge that passes between its sides, and it wasn't relaxed. Another termination of this face needn't have one. Such a field tilts a slab's levels, and makes its energy depend on its thickness. So its figures are unreliable, and none is given as a value."], "on_the_method": {"known_error": "None applies, since it gives no value."}}, "run_times": {"this_property": ["The learned potential PET-OMat, first guess at the structure, which DFT may not use (4 atoms): 11 s on 4 vCPUs (AMD EPYC).", "The learned potential PET-OMat, screening and relaxations of candidate slabs, 5 runs (at most 128 atoms): from 38 s (1 face) to 2.4 min (12 faces) on 16 vCPUs, summing to 5.5 min.", "r²SCAN relaxation in a fixed cell (28 atoms, 9 k-points, cell with vacuum, 4 steps): 45 s on 4 vCPUs (Intel Xeon 6975P-C).", "r²SCAN relaxation in a fixed cell (40 atoms, 9 k-points, cell with vacuum, 4 steps): 33 s on 16 vCPUs (AMD EPYC).", "r²SCAN single point, 12 runs: from 10 s (28 atoms, 9 k-points, cell with vacuum) to 2.6 min (32 atoms, 98 k-points, cell with vacuum) on 16 vCPUs (AMD EPYC), summing to 12 min.", "r²SCAN single point, 8 runs: from 7 s (4 atoms, 144 k-points) to 2.0 min (4 atoms, 2,450 k-points) on 4 vCPUs, summing to 4.8 min.", "r²SCAN single point with band energies (40 atoms, 9 k-points, bands at 20 k-points, cell with vacuum): 54 s on 16 vCPUs (AMD EPYC).", "r²SCAN single point with band energies (4 atoms, 108 k-points, bands at 1 k-point): 5 s on 4 vCPUs (AMD EPYC).", "HSE06 single point (4 atoms, 108 k-points): 7 s on 16 vCPUs (AMD EPYC).", "HSE06 single point (28 atoms, 4 k-points, cell with vacuum): 4.8 min on 16 vCPUs (AMD EPYC).", "Together these used 6.7 vCPU-hours.", "These runs were for 6 cuts of its faces together."]}}